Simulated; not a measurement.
{"formula": "Mg14TiVO16", "space_group": "Pmmm", "property": "orbital make-up of the electronic states", "method": {"name": "r²SCAN+U (U = 1.4 eV on Ti and 1 eV on V), with Löwdin's projections of the states", "program": "our DFT code", "known_error": "In our tests on eleven compounds of Cr to Ni, VASP's U, which acts on other orbitals than our DFT code's, gave the d states 1 to 9 points more of the valence edge, in one made the lowest empty state another band's, and moved the d states' centre up by up to 0.4 eV and the anion's p down by up to 0.6 in the five where those were compared, while another choice of orbitals often changes a share by 10 to 60% of itself."}, "notes": ["Our DFT code projects the states on free atoms' orbitals, made orthogonal by Löwdin's method, and our own script averages over energy, so counts and shares are approximate.", "A shell's centre is the mean energy of the middle 80% of its filled states, over all its element's atoms, and its marks are the means around their 10% and 90% points. Its count includes its share of the bonds, so a formally empty shell has one too.", "What a shell has below the lowest energy that is counted, as in the 2s bands of N, O and F, is left out, so its count can be short.", "Energies are from the valence-band top, and states are counted down to −12 eV. A shell may have gaps between its marks, so its centre is a mean and needn't be a level. Weight in a distant band can pull a mark far out, and the centre too.", "The U lowers the filled states of the shell that it acts on and raises the empty ones, so these figures depend on its size.", "The shares of the highest filled and the lowest empty state are means over any states that are degenerate with them. Those within 0.3 eV can differ, since a flatter band nearby can outweigh that state.", "The remaining notes are on the crystal's structure and ground state.", "In our tests on oxides, the gap in r²SCAN with a U missed measured ones by 0.5 eV on average, and was about as often too wide as too narrow.", "r²SCAN+U can choose the wrong magnetic order, or give one to a crystal that really has none."], "caution": "Some of these results are doubtful; see the notes after them.", "values": {"filled_shells": {"Ti 3d": {"electrons_per_atom": 2.7, "centre_eV": -1.88, "lower_mark_eV": -7.3, "upper_mark_eV": 0.0}, "V 3d": {"electrons_per_atom": 3.6, "centre_eV": -2.14, "lower_mark_eV": -7.0, "upper_mark_eV": -1.0}, "O 2p": {"electrons_per_atom": 5.5, "centre_eV": -5.98, "lower_mark_eV": -7.8, "upper_mark_eV": -4.7}}, "shares_within_0.3_eV_of_the_valence_band_top_percent": {"Ti 3d": 86, "O 2p": 11, "V 3d": 1, "the rest": 2}, "shares_within_0.3_eV_of_the_conduction_band_bottom_percent": {"Ti 3d": 8, "O 2p": 3, "V 3d": 1, "the rest": 89}, "shares_of_the_highest_filled_state_percent": {"Ti 3d": 86, "O 2p": 11, "the rest": 2}, "shares_of_the_lowest_empty_state_percent": {"the rest": 100}}, "structure": {"cell": {"a": 4.229, "b": 8.49, "c": 8.457}, "sites": [["Mg", "1a", 0, 0, 0], ["Mg", "1c", 0, 0, 0.5], ["Mg", "2o", 0.5, 0.2474, 0], ["Mg", "2p", 0.5, 0.2483, 0.5], ["Mg", "2s", 0.5, 0, 0.2499], ["Mg", "2t", 0.5, 0.5, 0.2531], ["Mg", "4u", 0, 0.2478, 0.2494], ["Ti", "1e", 0, 0.5, 0], ["V", "1g", 0, 0.5, 0.5], ["O", "1b", 0.5, 0, 0], ["O", "1d", 0.5, 0, 0.5], ["O", "1f", 0.5, 0.5, 0], ["O", "1h", 0.5, 0.5, 0.5], ["O", "2m", 0, 0.2387, 0], ["O", "2n", 0, 0.2452, 0.5], ["O", "2q", 0, 0, 0.2516], ["O", "2r", 0, 0.5, 0.2506], ["O", "4v", 0.5, 0.2511, 0.2503]], "relaxed_in": "r²SCAN+U (U = 1.4 eV on Ti and 1 eV on V)", "starting_structure": "a calculated one from the Alexandria database"}, "ground_state": {"method": "r²SCAN+U", "program": "our DFT code", "energy_above_hull_meV_per_atom": 49, "magnetic_order": "antiferromagnetic"}, "notes_on_the_results": {"notes": ["The rest of the states lies in shells that aren't named, such as most elements' outer s, or in no orbital, as between the atoms. At the conduction-band bottom it is so large that the named shells are a poor description. Most metals' empty p shells aren't projected on, so their neighbours' counts and shares take in part of that weight.", "The remaining notes are on the crystal's structure and ground state.", "The lowest calculated mixture of competing phases rests on the fitted energy of V, with which that metal's compounds are usually off by 0.1 eV for each of its atoms, and seldom by over 0.3. Alloys and other metal-rich compounds of V are left out in r²SCAN+U, and one of them might lower the mixture.", "The electrons with a U may settle in several states, and this is the lowest that a search found in this cell."]}, "run_times": {"this_property": ["Our DFT code, r²SCAN+U single point with density of states (64 atoms, 3×3×3 k-mesh, 7×7×7 k-mesh for the density of states, spin-polarised): 7.1 min on 16 vCPUs (AMD EPYC)."]}}